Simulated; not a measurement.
{"series": "Al(iPr-amd)(CH3)* → Al(iPr-amd)* + CH3* (iPr-amd is N,N'-diisopropylacetamidinate, C8H17N2), on the clean faces of conductors", "what_changes": "the face", "about": "These values are gathered from the members' own records, and the series may have further members that aren't given here. A pair of members is compared in the methods that have both. The methods disagree on it if two put it in opposite orders, each by more than any stated margin, and it's otherwise too close to tell if one is within that margin. Signs are counted likewise. A percentage is null where the mean size is within the margin. Agreement between methods doesn't show that they're right.", "quantities": [{"quantity": "the reaction's energy, in eV", "methods_and_checks": ["Plane-wave PAW DFT. rev-vdW-DF2 made the structures and vibrations, from starts that learned potentials proposed, and r²SCAN+rVV10, optB88-vdW and RPBE are single points on those structures. optB88-vdW is close kin to rev-vdW-DF2, so their agreement shows little, and RPBE has no dispersion, so it binds large fragments too weakly. A star marks what is adsorbed. Each fragment is alone in its cell on a clean face, where a film that grows is crowded and rough. Energies are electronic, with no zero-point energy unless they say so. Against 9 binding energies of H, O and small molecules on Ru, Rh and Ir, derived from measurements, the mean absolute error was 0.33 eV (29% of the mean size) in rev-vdW-DF2, 0.49 (43%) in r²SCAN+rVV10, 0.33 (29%) in optB88-vdW and 0.29 (25%) in RPBE. In rev-vdW-DF2, all of them were too strong. RPBE's error is mostly that of NH₃ and two alkanes, which it binds too weakly or not at all. In rev-vdW-DF2, 7 differences between them of over 0.2 eV (0.61 on average) were 25% off, and 100% had the right sign. So rev-vdW-DF2 missed our pass mark (0.2 eV and 25%, with differences under 50% off and 85% right in sign). Trends between faces are barely tested. No measured case had a halogen, a precursor or a large ligand, or was on Mo or a compound. In all 26 whole reactions that were checked against tabulated enthalpies (of metal halides, carbonyls and RuO₄), all four methods put the way from the gaseous precursor to the film too far uphill, by a mean 1.6 to 1.9 eV a molecule (47% to 57% of the mean size). Their spread doesn't show this error, and how it's shared among the steps is unknown."], "members": [{"member": "Co(0001)", "rev-vdW-DF2": -0.38, "r²SCAN+rVV10": -0.33, "optB88-vdW": -0.24, "RPBE": -0.73}, {"member": "CoAl(110)", "rev-vdW-DF2": -0.49, "r²SCAN+rVV10": -0.69, "optB88-vdW": -0.34, "RPBE": -0.72}, {"member": "Cu(111)", "rev-vdW-DF2": 0.44, "r²SCAN+rVV10": 0.26, "optB88-vdW": 0.58, "RPBE": 0.42}, {"member": "NiAl(100)", "rev-vdW-DF2": -0.02, "r²SCAN+rVV10": 0.01, "optB88-vdW": 0.04, "RPBE": 0.04}, {"member": "NiAl(110)", "rev-vdW-DF2": 0.39, "r²SCAN+rVV10": 0.21, "optB88-vdW": 0.53, "RPBE": 0.05}, {"member": "Ni₂Al₃(10-11)", "rev-vdW-DF2": 0.35, "r²SCAN+rVV10": 0.46, "optB88-vdW": 0.37, "RPBE": 0.3}, {"member": "η₂-CuAl(001)", "rev-vdW-DF2": 0.64, "r²SCAN+rVV10": 0.79, "optB88-vdW": 0.7}, {"member": "θ-CuAl₂(001)", "rev-vdW-DF2": 0.19, "r²SCAN+rVV10": 0.36, "optB88-vdW": 0.18, "RPBE": -0.02}, {"member": "θ-CuAl₂(101)", "rev-vdW-DF2": 0.34, "r²SCAN+rVV10": 0.41, "optB88-vdW": 0.4, "RPBE": -0.17}]}, {"quantity": "the barrier, as the rise from the reactants to the highest of them, the top and the products, in eV", "methods_and_checks": ["Plane-wave PAW DFT. rev-vdW-DF2 made the structures and vibrations, from starts that learned potentials proposed, and r²SCAN+rVV10, optB88-vdW and RPBE are single points on those structures. optB88-vdW is close kin to rev-vdW-DF2, so their agreement shows little, and RPBE has no dispersion, so it binds large fragments too weakly. A star marks what is adsorbed. Each fragment is alone in its cell on a clean face, where a film that grows is crowded and rough. Energies are electronic, with no zero-point energy unless they say so. Against 15 barriers of small molecules on Ru, Rh, Ir and NiAl, derived from measurements (three are those of functionals that match molecular beams, one of them RPBE), the mean absolute error was 0.41 eV (46% of the mean size) in rev-vdW-DF2, 0.50 (55%) in r²SCAN+rVV10, 0.35 (39%) in optB88-vdW and 0.16 (18%) in RPBE. On average rev-vdW-DF2 put the 7 from the gas 0.56 eV (77%) too low, the 5 splittings on the surface 0.29 eV (31%) too low and the 3 recombinations 0.28 eV (22%) too high. In rev-vdW-DF2, 29 differences between them of over 0.2 eV (0.87 on average) were 58% off, and 86% had the right sign. So rev-vdW-DF2 missed our pass mark (0.2 eV and 25%, with differences under 50% off and 85% right in sign). RPBE met it. Trends between faces are barely tested. No measured case had a halogen, a precursor or a large ligand, or was on Mo or a silicide. In all 26 whole reactions that were checked against tabulated enthalpies (of metal halides, carbonyls and RuO₄), all four methods put the way from the gaseous precursor to the film too far uphill, by a mean 1.6 to 1.9 eV a molecule (47% to 57% of the mean size). Their spread doesn't show this error, and how it's shared among the steps is unknown."], "members": [{"member": "Co(0001)", "note": "The top changes the cell's moment by -1.9 μB in rev-vdW-DF2, but by +0.4 in r²SCAN+rVV10, so their magnetic states may differ.", "rev-vdW-DF2": 1.5, "r²SCAN+rVV10": 1.53, "optB88-vdW": 1.65, "RPBE": 1.97}, {"member": "CoAl(110)", "note": "On the lowest proposed path DFT found no saddle, and its start relaxed straight to the products.", "r²SCAN+rVV10": 0.0, "optB88-vdW": 0.19, "RPBE": 0.0}, {"member": "Cu(111)", "rev-vdW-DF2": 0.65, "r²SCAN+rVV10": 0.6, "optB88-vdW": 0.75, "RPBE": 0.58}, {"member": "NiAl(100)", "rev-vdW-DF2": 1.14, "r²SCAN+rVV10": 1.29, "optB88-vdW": 1.2, "RPBE": 0.2}, {"member": "NiAl(110)", "rev-vdW-DF2": 0.7, "r²SCAN+rVV10": 0.62, "optB88-vdW": 0.8, "RPBE": 0.44}, {"member": "Ni₂Al₃(10-11)", "rev-vdW-DF2": 1.16, "r²SCAN+rVV10": 1.29, "optB88-vdW": 1.2, "RPBE": 0.3}, {"member": "η₂-CuAl(001)", "rev-vdW-DF2": 1.17, "r²SCAN+rVV10": 1.2, "optB88-vdW": 1.24, "RPBE": 0.19}, {"member": "θ-CuAl₂(001)", "rev-vdW-DF2": 0.7, "r²SCAN+rVV10": 0.86, "optB88-vdW": 0.71, "RPBE": 0.0}, {"member": "θ-CuAl₂(101)", "rev-vdW-DF2": 0.62, "r²SCAN+rVV10": 0.56, "optB88-vdW": 0.64, "RPBE": 0.17}]}]}